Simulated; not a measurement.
{"material": "amorphous SiO₂/largely crystalline HfO₂ with an oxide layer of 50% Be and 50% Ge", "family": "dipole layers between amorphous silica and largely crystalline hafnia", "design": {"dopant": "Be", "codopant": "Ge", "share": 50}, "added_cations_1e14_per_cm2": {"Be": 3.63, "Ge": 3.63}, "method": "Learned potentials made this structure. NEP89 quenched the two films, and PET-MAD relaxed them, and then, with every mass set to 25 u, melted the middle of the stack at 5000 K, held it at 3200 K for 4.5 ps, cooled it to 1400 K in 9 ps and then to 100 K, and relaxed it. r²SCAN at 500 eV (PAW, Γ point, dipole correction) then relaxed it for up to 12 steps, towards 0.12 eV/Å. Atoms tagged 0 stayed where the potentials put them, and those tagged 2 moved as one body. The undoped stacks' and crystalline oxides' values were calculated beforehand in the DFT code, with the same PAW files. A threshold shift is the vacuum step of a blank, which is the same stack with a layer of HfO₂, less this stack's.", "check_against_measurements": "This method missed its check: for six elements, differences between mean shifts were 0.32 V off, where 0.25 was allowed and predicting no change gives 0.44. That supports a large change's direction, and not its size. The other quantities are unchecked. No measured shift was compared for Be. No measured shift was compared for Ge.", "limits": "There is no silicon channel, gate metal or fixed charge, and the layer was put at the interface by hand. The potentials have no explicit long-range electrostatics. PET-MAD's energies favour large dipoles more than r²SCAN's do, so it probably exaggerates differences between layers. The slab's free faces can set its gap. The melt's height is fixed by an assumed volume for each oxide, which the added thickness mostly repeats.", "note": "This is one small glass. Its step scatters from glass to glass by 0.6 to 1.2 V, depending on the layer, so only the mean of many is a prediction. A state's shares are as the DFT code divides it among the atoms, and another division would give other shares.", "zero_of_the_shifts": "The blank only adds HfO₂ to HfO₂, which should shift nothing, yet its vacuum step lies 0.26 ± 0.05 V from that of the stack with no layer, for an unknown cause. So the zero of these shifts is unsure by about that much, and those from the blank were mostly more negative than the measured ones.", "threshold_shift_of_all_cells_V": {"mean": 0.158, "standard_error": 0.072, "cells": 126, "mean_from_the_stack_with_no_layer": 0.423}, "r2SCAN": {"vacuum_step_hafnia_less_silica_eV": -2.287, "slab_gap_eV": 3.8, "highest_filled_state_shares": {"Si": 0.04, "O": 0.94, "Hf": 0.0, "Ge": 0.0, "Be": 0.02}, "lowest_empty_state_shares": {"Si": 0.01, "O": 0.52, "Hf": 0.21, "Ge": 0.24, "Be": 0.01}, "threshold_shift_V": 0.205, "largest_force_left_eV_per_angstrom": 0.113, "dopants": {"Be": {"effective_coordination_number": 3.11, "oxygen_bond_angstrom": 1.561, "share_of_its_oxygens_on_Si": 0.38, "share_of_its_oxygens_on_Hf": 0.69}, "Ge": {"effective_coordination_number": 4.59, "oxygen_bond_angstrom": 1.82, "share_of_its_oxygens_on_Si": 0.19, "share_of_its_oxygens_on_Hf": 0.75}}, "Si_O_Si_bridges": 42, "oxygens_on_one_Si": 12, "O_O_bonds": 0}, "structure_from_the_learned_potentials": {"cell_angstrom": [10.5, 10.5, 28.0], "elements": "Si Si Si O O Si O Si O O O O O Si O Si O Si O O O Si O O Si O O O O O Si Si Si O Si Si O Si O O O O Si O Si O O O O O Si Si O O O Si Si O O O Si O O Si O O O O O O O O Hf O O O Hf O O O O O O O O O O O Hf Hf O O O O Hf O Hf Hf Hf Hf Hf O O O O Hf O Hf O Hf Hf O O O O Hf O O Hf O Hf Hf Hf O O Hf Hf O Hf Hf O O O O Hf O O O O O O O O O O Ge Be O O O O Ge Be O O O O Ge O Ge Be O Be O", "tags": "10000010011110101010001000001111110011000001101000111111111011110110100012221221221222211111122111212121121212221121112221122111221221211122122111111111111111111111", "positions_angstrom": [[3.299, 2.106, 11.333], [4.351, 6.326, 8.723], [2.448, 8.462, 7.874], [2.838, 4.144, 6.034], [7.627, 9.33, 5.176], [5.653, 1.527, 7.623], [5.234, 0.683, 8.909], [7.677, 0.293, 5.87], [6.146, 0.677, 6.304], [0.371, 4.513, 11.935], [7.363, 8.476, 11.639], [3.922, 6.134, 10.241], [5.883, 4.748, 14.166], [7.079, 5.138, 5.976], [6.861, 1.41, 11.863], [1.261, 4.443, 6.284], [3.03, 5.007, 12.524], [0.442, 7.311, 6.225], [4.853, 9.268, 10.609], [1.574, 8.473, 6.49], [0.241, 3.421, 5.482], [9.214, 2.897, 5.799], [8.779, 6.032, 11.966], [8.537, 1.519, 5.14], [8.112, 7.9, 5.806], [5.745, 7.101, 8.564], [7.882, 7.853, 7.427], [10.353, 6.924, 7.675], [9.595, 4.855, 9.605], [9.325, 1.094, 12.471], [0.976, 7.776, 10.539], [8.381, 1.783, 11.316], [8.512, 7.434, 11.159], [1.1, 6.261, 9.946], [7.291, 6.694, 8.416], [4.309, 4.074, 6.712], [5.652, 9.84, 13.066], [5.727, 0.976, 12.928], [3.362, 9.729, 8.222], [4.557, 2.524, 7.025], [8.149, 4.062, 5.415], [8.451, 0.153, 7.288], [8.473, 1.536, 8.157], [9.925, 8.18, 10.893], [4.082, 10.302, 9.576], [7.405, 5.312, 7.568], [1.527, 8.602, 9.265], [3.285, 7.091, 7.788], [7.002, 2.208, 8.226], [9.685, 7.836, 5.372], [5.741, 8.669, 11.862], [9.436, 4.704, 11.236], [7.99, 6.807, 9.791], [3.872, 3.391, 10.6], [8.5, 3.399, 11.421], [9.454, 1.461, 14.058], [1.67, 8.012, 13.594], [8.782, 1.309, 9.791], [1.991, 2.557, 12.198], [4.376, 4.826, 8.147], [1.66, 4.049, 12.772], [4.275, 1.536, 12.524], [1.142, 9.498, 13.992], [0.233, 5.629, 8.728], [0.984, 4.418, 7.903], [5.201, 7.253, 12.38], [0.768, 6.915, 14.309], [9.368, 2.627, 7.397], [5.081, 8.212, 19.174], [7.318, 6.586, 5.242], [1.026, 5.926, 5.646], [5.529, 4.662, 5.787], [1.648, 9.894, 18.712], [3.857, 6.388, 21.038], [6.344, 1.142, 22.797], [3.857, 9.888, 21.039], [6.446, 2.938, 18.629], [6.387, 6.388, 20.84], [1.14, 6.384, 20.861], [5.234, 4.611, 19.142], [6.344, 4.639, 22.794], [3.545, 1.134, 22.858], [5.728, 1.133, 19.072], [8.784, 8.136, 22.86], [1.099, 4.635, 22.817], [6.344, 8.145, 22.79], [9.114, 2.881, 21.046], [3.288, 6.304, 18.129], [6.377, 9.722, 18.612], [1.256, 6.57, 18.636], [7.639, 8.102, 18.936], [0.271, 4.618, 19.136], [8.137, 7.796, 15.931], [6.386, 9.895, 20.836], [2.396, 6.385, 22.44], [5.516, 3.553, 16.895], [9.396, 4.394, 17.456], [6.826, 3.364, 15.183], [10.232, 1.133, 21.34], [9.49, 1.087, 17.076], [7.637, 9.886, 22.425], [2.416, 8.152, 19.338], [1.141, 9.886, 20.86], [8.005, 2.581, 17.17], [8.996, 6.296, 18.016], [2.396, 2.884, 22.44], [0.822, 5.254, 16.583], [10.229, 4.633, 21.343], [0.58, 7.649, 16.953], [7.637, 6.386, 22.427], [2.396, 9.885, 22.441], [9.113, 9.884, 21.044], [7.927, 4.33, 18.98], [0.038, 1.059, 19.1], [6.389, 2.884, 20.838], [1.471, 2.649, 18.803], [2.79, 3.816, 17.687], [8.388, 10.196, 17.925], [7.637, 2.882, 22.426], [3.544, 8.135, 22.857], [4.975, 4.638, 21.321], [4.412, 6.088, 13.752], [7.079, 6.199, 18.958], [1.141, 2.879, 20.858], [3.86, 2.886, 21.042], [9.191, 8.281, 17.567], [4.384, 9.029, 15.633], [3.34, 0.205, 14.992], [4.974, 8.139, 21.319], [4.976, 1.138, 21.32], [5.838, 9.71, 16.727], [1.1, 8.137, 22.818], [8.783, 4.632, 22.858], [0.199, 2.799, 17.182], [10.23, 8.136, 21.342], [0.869, 0.027, 16.748], [0.557, 1.6, 14.448], [10.457, 8.263, 19.232], [1.1, 1.137, 22.817], [8.786, 1.132, 22.859], [2.657, 1.062, 18.901], [9.114, 6.385, 21.048], [3.543, 4.637, 22.855], [3.269, 8.901, 17.195], [1.756, 7.91, 11.961], [4.307, 4.955, 17.458], [3.693, 7.876, 18.442], [1.284, 4.2, 14.32], [8.528, 2.783, 14.32], [5.571, 7.314, 15.042], [8.969, 0.454, 15.253], [1.533, 0.288, 15.081], [0.7, 6.63, 15.771], [3.012, 2.579, 15.409], [7.944, 5.028, 15.893], [3.072, 0.79, 10.388], [5.696, 1.663, 14.468], [6.963, 6.552, 15.816], [5.952, 6.171, 17.287], [2.194, 4.081, 15.831], [4.014, 1.663, 14.822], [3.208, 7.818, 14.204], [3.637, 4.85, 10.95], [3.598, 5.261, 15.712]]}, "structure_after_r2SCAN": {"cell_angstrom": [10.5, 10.5, 28.0], "elements": "Si Si Si O O Si O Si O O O O O Si O Si O Si O O O Si O O Si O O O O O Si Si Si O Si Si O Si O O O O Si O Si O O O O O Si Si O O O Si Si O O O Si O O Si O O O O O O O O Hf O O O Hf O O O O O O O O O O O Hf Hf O O O O Hf O Hf Hf Hf Hf Hf O O O O Hf O Hf O Hf Hf O O O O Hf O O Hf O Hf Hf Hf O O Hf Hf O Hf Hf O O O O Hf O O O O O O O O O O Ge Be O O O O Ge Be O O O O Ge O Ge Be O Be O", "tags": "10000010011110101010001000001111110011000001101000111111111011110110100012221221221222211111122111212121121212221121112221122111221221211122122111111111111111111111", "positions_angstrom": [[3.289, 2.073, 11.189], [4.351, 6.326, 8.723], [2.448, 8.462, 7.874], [2.838, 4.144, 6.034], [7.627, 9.33, 5.176], [5.653, 1.527, 7.623], [5.21, 0.73, 8.928], [7.677, 0.293, 5.87], [6.146, 0.677, 6.304], [0.418, 4.454, 11.858], [7.46, 8.514, 11.657], [3.906, 6.134, 10.23], [6.095, 4.742, 13.866], [7.079, 5.138, 5.976], [7.025, 1.288, 11.834], [1.261, 4.443, 6.284], [3.087, 4.94, 12.411], [0.442, 7.311, 6.225], [4.926, 9.305, 10.569], [1.574, 8.473, 6.49], [0.241, 3.421, 5.482], [9.214, 2.897, 5.799], [8.792, 5.985, 11.955], [8.537, 1.519, 5.14], [8.112, 7.9, 5.806], [5.745, 7.101, 8.564], [7.882, 7.853, 7.427], [10.353, 6.924, 7.675], [9.589, 4.884, 9.584], [9.53, 0.994, 12.287], [1.021, 7.767, 10.482], [8.5, 1.726, 11.249], [8.556, 7.412, 11.165], [1.138, 6.248, 9.91], [7.291, 6.694, 8.416], [4.309, 4.074, 6.712], [5.665, 9.82, 13.041], [5.791, 0.966, 12.806], [3.362, 9.729, 8.222], [4.557, 2.524, 7.025], [8.149, 4.062, 5.415], [8.451, 0.153, 7.288], [8.473, 1.536, 8.157], [9.989, 8.121, 10.932], [4.082, 10.3, 9.557], [7.405, 5.312, 7.568], [1.476, 8.618, 9.202], [3.285, 7.091, 7.788], [7.002, 2.208, 8.226], [9.685, 7.836, 5.372], [5.826, 8.678, 11.784], [9.463, 4.674, 11.202], [7.981, 6.835, 9.8], [3.703, 3.367, 10.373], [8.557, 3.344, 11.377], [9.626, 1.324, 13.87], [1.87, 8.026, 13.415], [8.852, 1.269, 9.734], [2.06, 2.492, 12.175], [4.376, 4.826, 8.147], [1.716, 3.999, 12.682], [4.452, 1.577, 12.221], [1.358, 9.51, 13.825], [0.24, 5.633, 8.708], [0.984, 4.418, 7.903], [5.307, 7.227, 12.175], [0.954, 6.896, 14.058], [9.368, 2.627, 7.397], [5.436, 8.19, 18.829], [7.318, 6.586, 5.242], [1.026, 5.926, 5.646], [5.529, 4.662, 5.787], [1.998, 9.86, 18.378], [4.182, 6.408, 20.7], [6.669, 1.161, 22.459], [4.182, 9.907, 20.702], [6.747, 2.97, 18.324], [6.711, 6.408, 20.503], [1.464, 6.404, 20.524], [5.507, 4.632, 18.823], [6.668, 4.659, 22.457], [3.869, 1.154, 22.52], [6.018, 1.159, 18.744], [9.108, 8.155, 22.523], [1.423, 4.654, 22.48], [6.669, 8.164, 22.453], [9.438, 2.901, 20.708], [3.599, 6.368, 17.762], [6.703, 9.766, 18.267], [1.562, 6.59, 18.321], [7.98, 8.164, 18.604], [0.519, 4.649, 18.852], [8.385, 7.807, 15.619], [6.71, 9.914, 20.499], [2.72, 6.405, 22.103], [5.766, 3.544, 16.595], [9.659, 4.442, 17.194], [7.041, 3.388, 14.907], [10.556, 1.152, 21.003], [9.792, 1.142, 16.795], [7.961, 9.906, 22.087], [2.759, 8.146, 19.061], [1.465, 9.906, 20.522], [8.302, 2.618, 16.923], [9.287, 6.357, 17.656], [2.72, 2.903, 22.103], [1.12, 5.337, 16.404], [10.553, 4.652, 21.005], [0.906, 7.723, 16.641], [7.961, 6.405, 22.09], [2.72, 9.905, 22.104], [9.438, 9.903, 20.706], [8.186, 4.416, 18.677], [0.306, 1.128, 18.787], [6.713, 2.904, 20.5], [1.776, 2.64, 18.506], [3.074, 3.89, 17.508], [8.68, 10.261, 17.658], [7.961, 2.902, 22.089], [3.868, 8.155, 22.519], [5.3, 4.657, 20.984], [4.558, 6.02, 13.519], [7.358, 6.295, 18.612], [1.466, 2.899, 20.521], [4.184, 2.906, 20.704], [9.5, 8.348, 17.198], [4.674, 9.035, 15.316], [3.584, 0.208, 14.744], [5.299, 8.159, 20.981], [5.301, 1.157, 20.983], [6.147, 9.716, 16.386], [1.424, 8.156, 22.48], [9.107, 4.652, 22.521], [0.514, 2.875, 16.864], [10.554, 8.155, 21.005], [1.133, 0.035, 16.51], [0.69, 1.578, 14.313], [10.779, 8.286, 18.89], [1.425, 1.156, 22.48], [9.111, 1.151, 22.522], [2.949, 1.071, 18.595], [9.438, 6.404, 20.711], [3.867, 4.656, 22.518], [3.573, 8.987, 16.934], [1.943, 7.959, 11.795], [4.587, 4.978, 17.167], [4.014, 7.903, 18.128], [1.376, 4.154, 14.232], [8.696, 2.642, 14.119], [5.795, 7.286, 14.743], [9.175, 0.307, 15.057], [1.793, 0.332, 14.856], [0.975, 6.655, 15.522], [3.054, 2.453, 15.367], [8.202, 5.024, 15.565], [2.991, 0.713, 10.342], [5.768, 1.709, 14.314], [7.226, 6.551, 15.468], [6.226, 6.158, 16.947], [2.358, 4.053, 15.688], [4.21, 1.667, 14.849], [3.397, 7.79, 14.032], [3.564, 4.808, 10.811], [3.823, 5.158, 15.42]]}, "run_times": ["melt and quench of 2 cells with the learned potential PET-MAD, 64 runs (164 atoms): 3,076 to 6,267 s each on 4 vCPUs (AMD EPYC).", "r²SCAN relaxation, 128 runs (164 atoms): 103 to 547 s each on 16 vCPUs (AMD EPYC, Intel Xeon).", "HSE06 single point, 4 runs (164 atoms): 415 to 1,285 s each on 16 vCPUs (AMD EPYC, Intel Xeon)."]}